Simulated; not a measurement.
{"formula": "C7H10N2O5", "space_group": "P2_1", "property": "effective masses", "method": {"name": "r²SCAN+rVV10 without spin–orbit coupling or phonons, as the bare bands' conductivity masses, averaged over each edge's carriers at 300 K", "program": "The DFT code and BoltzTraP2 26.3.1"}, "notes": ["A carrier's mass is the harmonic mean over directions.", "The distance to the next band is the least at one k-point, among the states within 0.1 eV of the edge.", "Values are capped at 50 mₑ. A heavier mass is only rough, and the interpolation's noise can make it far too light.", "Coordinates of k are in the reciprocal axes of the conventional cell.", "The remaining notes are on the crystal's structure and ground state.", "In a crystal of molecules, the gap in r²SCAN+rVV10 was typically 35 to 45% narrower than by G₀W₀ in our tests."], "caution": "Some of these results are doubtful; see the notes after them.", "structure": {"cell": {"a": 6.79, "b": 6.375, "c": 9.098, "beta": 100.21}, "sites": [["C", "2a", 0.1717, 0, 0.3192], ["C", "2a", 0.1845, 0.8599, 0.4571], ["C", "2a", 0.2082, 0.8823, 0.1797], ["C", "2a", 0.2378, 0.0385, 0.064], ["C", "2a", 0.2507, 0.0224, 0.9098], ["C", "2a", 0.2737, 0.244, 0.0939], ["C", "2a", 0.2883, 0.346, 0.2412], ["H", "2a", 0.0231, 0.0718, 0.297], ["H", "2a", 0.0802, 0.7804, 0.1424], ["H", "2a", 0.1522, 0.4306, 0.2538], ["H", "2a", 0.2223, 0.5193, 0.5602], ["H", "2a", 0.2496, 0.8747, 0.7229], ["H", "2a", 0.2991, 0.3465, 0.6867], ["H", "2a", 0.3139, 0.2411, 0.4589], ["H", "2a", 0.3411, 0.7827, 0.2064], ["H", "2a", 0.415, 0.4527, 0.2657], ["H", "2a", 0.4617, 0.109, 0.3628], ["O", "2a", 0.0816, 0.6966, 0.4433], ["O", "2a", 0.2265, 0.8486, 0.8305], ["O", "2a", 0.2987, 0.9226, 0.5737], ["O", "2a", 0.3049, 0.3508, 0.9737], ["O", "2a", 0.3357, 0.4283, 0.6031], ["N", "2a", 0.2896, 0.2067, 0.854], ["N", "2a", 0.3192, 0.1752, 0.3542]], "relaxed_in": "r²SCAN+rVV10", "starting_structure": "a measured one from the Crystallography Open Database"}, "values": {"electron_mass_mₑ": 12, "electron_masses_by_direction_mₑ": {"along a": 6.5, "along b": 9.8, "normal to the ab plane": "over 50"}, "electron_density_of_states_mass_mₑ": 13, "effective_density_of_conduction_states_at_300_K_per_cm3": 1.2e+21, "conduction_bottom_at": "near k = (0.5, 0.2, −0.5)", "distance_to_the_next_conduction_band_eV": 0.0, "hole_mass_mₑ": 5.1, "hole_masses_by_direction_mₑ": {"along a": 3.0, "along b": 3.9, "normal to the ab plane": "over 50"}, "hole_density_of_states_mass_mₑ": 5.3, "effective_density_of_valence_states_at_300_K_per_cm3": 3e+20, "valence_top_at": "Γ", "distance_to_the_next_valence_band_eV": 0.07}, "ground_state": {"method": "r²SCAN+rVV10", "program": "dft", "energy_above_hull_meV_per_atom": 235, "magnetic_order": "none"}, "notes_on_the_results": {"notes": ["Electrons, whose edge lies at a point near k = (0.5, 0.2, −0.5): 6.48 mₑ along a, 9.79 along b and 230 normal to the ab plane, with a harmonic mean of 11.5. Their density-of-states mass, with all bands and valleys, is 13.5 mₑ. At the edge's own wavevector, the next band lies 0.27 eV higher. Among the states within 0.1 eV of the edge, that vertical distance falls to zero.", "Holes, whose edge lies at Γ: 3.04 mₑ along a, 3.86 along b and 240 normal to the ab plane, with a harmonic mean of 5.06. Their density-of-states mass, with all bands and valleys, is 5.28 mₑ. At the edge's own wavevector, the next band lies 0.15 eV lower. Among the states within 0.1 eV of the edge, that vertical distance falls to about 0.07 eV.", "A check of the slopes at some points suggests that the interpolation makes the electrons about 12% too heavy."], "on_the_method": {"known_error": "We have no test on crystals of molecules or on bands as narrow as its electrons' and holes', whose masses depend strongly on the functional, and whose real carriers often hop as small polarons."}}, "run_times": {"this_property": ["r²SCAN+rVV10 single point with band energies, 7 runs (48 atoms, 24 k-points): from 8 s (bands at 5 k-points) to 95 s (bands at 320 k-points) on 16 vCPUs, summing to 4.4 min.", "BoltzTraP2, band interpolation and Boltzmann transport (48 atoms, 8 bands, 454 irreducible k-points): 24 s on 4 vCPUs (AMD EPYC).", "Together these used 71 vCPU-minutes."]}}